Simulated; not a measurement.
{"formula": "Y2MnPt4Al3", "space_group": "P-4m2", "property": "electric field gradients and quadrupole couplings", "method": {"name": "r²SCAN", "program": "dft", "known_error": "In our tests on 74 crystals, none a known magnet or with a U, 83 quadrupole couplings lay typically 10% from the measured ones, but small ones can be far off, and in four salts with nearly degenerate d orbitals Fe's Mössbauer splittings were mostly 1.6 to 3 times too large."}, "notes": ["Spin–orbit coupling is left out, which can move the gradients at and beside Pt. In our tests it moved some heavy elements' by next to nothing, and Bi's in Bi₂Se₃ by over half.", "The gradients are those of the magnetic state, whose order, uneven filling of the orbitals or slight distortion can give a site a gradient or an asymmetry that the structure's symmetry forbids.", "The remaining notes are on the crystal's structure and ground state.", "r²SCAN can give a metal moments that are too large, or that the real one lacks, and can choose the wrong order."], "caution": "Some of these results are doubtful; see the notes after them.", "structure": {"cell": {"a": 4.111, "c": 10.801}, "sites": [["Y", "2g", 0, 0.5, 0.2495], ["Mn", "1a", 0, 0, 0], ["Pt", "1c", 0.5, 0.5, 0.5], ["Pt", "1d", 0, 0, 0.5], ["Pt", "2g", 0, 0.5, 0.8573], ["Al", "1b", 0.5, 0.5, 0], ["Al", "2g", 0, 0.5, 0.6306]], "relaxed_in": "r²SCAN", "starting_structure": "a calculated one from the Alexandria database"}, "values": {"sites": null}, "ground_state": {"method": "r²SCAN", "program": "dft", "energy_above_hull_meV_per_atom": 32, "magnetic_order": "antiferromagnetic"}, "notes_on_the_results": {"notes": ["The gradients are for atoms at rest. Vzz is the tensor's principal value of largest size, in 10²¹ V/m², and η its asymmetry. A site's number counts its element's sites in the structure's order. None is given as a value, since a gradient at Pt didn't settle.", "The gradient at Pt1 didn't settle, since its Vzz of about +1.21 changes by 0.90 on a coarser mesh of k-points.", "At Pt2, Vzz = +3.50 along c and η = 0. A coarser mesh of k-points changes it by 16%.", "At Pt3, Vzz = +11.1 at right angles to c and η = 0.35.", "By Löwdin's projections, Pt2's d orbitals hold 9.01 electrons, and dxy + dx²−y² − (dxz + dyz)/2 − dz² is −0.07, with z along the axis of Vzz; Pt3's d orbitals hold 9.05 electrons, and dxy + dx²−y² − (dxz + dyz)/2 − dz² is −0.02, with z along the axis of Vzz. These counts move charge from anions to cations, so they compare only between sites with like neighbours, and to about 0.03 electron. A positive imbalance makes Vzz more positive, but uneven p orbitals, which aren't counted, often outweigh it.", "Vzz at other sites: Y +4.99, Mn −1.04, Al1 −0.54, Al2 −1.67.", "At another element's site that isn't called unsure, a coarser mesh of k-points may change the gradient by up to a quarter, or by 0.04 × 10²¹ V/m² where it is small."]}, "run_times": {"this_property": ["r²SCAN single point with electric field gradients, 2 runs (20 atoms, spin-polarised, 800 eV cutoff): 2.8 min (243 k-points) and 5.6 min (512 k-points) on 16 vCPUs (Intel Xeon).", "r²SCAN single point (20 atoms, 243 k-points, spin-polarised): 48 s on 16 vCPUs (AMD EPYC).", "Together these used 2.4 vCPU-hours."]}}